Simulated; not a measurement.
{"formula": "BaScIn2", "space_group": "P4/mmm", "property": "Bader charges", "method": {"name": "r²SCAN, with Bader's analysis of the density", "program": "our DFT code", "known_error": "In our tests on over 100 crystals, our DFT code's and VASP's mean charges of an element differed by 0.01 e in the median, and by about 0.3 e at most, in perchlorates, where our DFT code's match a calculation with all the electrons."}, "notes": ["A Bader charge is not an oxidation state: in a salt it's usually smaller, and in an alloy it also counts how the atoms share the space.", "Our own script averages the atoms' charges, and gives any maximum of the density on a bond between two like atoms of a non-metal or metalloid to those atoms.", "Electrons between the atoms, as in an electride, count as an atom's unless the density has a maximum there."], "values": {"mean_charges_e": {"Ba": 1.07, "Sc": 1.38, "In": -1.22}, "mean_basin_volumes_Å3": {"Ba": 29.4, "Sc": 14.3, "In": 36.8}}, "structure": {"cell": {"a": 3.816, "c": 8.056}, "sites": [["Ba", "1a", 0, 0, 0], ["Sc", "1b", 0, 0, 0.5], ["In", "2h", 0.5, 0.5, 0.307]], "relaxed_in": "r²SCAN", "starting_structure": "a calculated one from the Alexandria database"}, "ground_state": {"method": "r²SCAN", "program": "our DFT code", "energy_above_hull_meV_per_atom": 62, "magnetic_order": "none"}, "run_times": {"this_property": ["Our DFT code, r²SCAN single point with Bader charges (4 atoms, 1,960 k-points): 22 s on 4 vCPUs (AMD EPYC)."]}}